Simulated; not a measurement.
{"formula": "AgBSe2", "space_group": "P2_1", "property": "band gap", "method": {"name": "HSE06, without phonons or spin–orbit coupling, but for the values that name the coupling", "program": "dft", "known_error": "In our tests on 80 compounds of Cu or Ag, HSE06 missed the measured gap by 0.35 eV on average, and was usually too narrow."}, "notes": ["Coordinates of k are in the reciprocal axes of the conventional cell."], "caution": "The crystal's structure or ground state is in some doubt; see the notes after the results.", "values": {"band_gap_eV": 1.73, "gap_type": "direct", "valence_top_at": "zone-boundary point k = (0.5, 0, −0.5)", "conduction_bottom_at": "zone-boundary point k = (0.5, 0, −0.5)", "least_direct_gap_eV": 1.73, "band_gap_with_spin_orbit_eV": 1.68}, "structure": {"cell": {"a": 5.525, "b": 4.238, "c": 7.32, "beta": 94.06}, "sites": [["Ag", "2a", 0.0742, 0, 0.1395], ["B", "2a", 0.0904, 0.8526, 0.6363], ["Se", "2a", 0.2084, 0.6208, 0.4152], ["Se", "2a", 0.3079, 0.8602, 0.8522]], "relaxed_in": "r²SCAN+rVV10", "starting_structure": "a calculated one from the Alexandria database"}, "ground_state": {"method": "r²SCAN+rVV10", "program": "dft", "energy_above_hull_meV_per_atom": 104, "band_gap_eV": 1.22, "magnetic_order": "none"}, "notes_on_the_results": {"notes": ["The gap with spin–orbit coupling is HSE06's, less the 0.05 eV that the coupling takes from the gap in r²SCAN on this structure.", "The remaining notes are on the crystal's structure and ground state.", "Another structure of this formula, one built by analogy with a form of CuBSe₂, in space group I-42d, lies 58 meV per atom below the crystal."]}, "run_times": {"this_property": ["HSE06 single point with band energies (8 atoms, 96 k-points, bands at 4 k-points): 25 s on 16 vCPUs (AMD EPYC).", "r²SCAN single point, 2 runs (8 atoms): 9 s (60 k-points) and 15 s (240 k-points) on 4 vCPUs (AMD EPYC).", "r²SCAN single point with band energies, 3 runs (8 atoms, 60 k-points): from 13 s (bands at 38 k-points) to 21 s (bands at 120 k-points) on 4 vCPUs (AMD EPYC), summing to 50 s.", "r²SCAN+SOC single point with band energies (8 atoms, 60 k-points, with a search for the band edges over many further k-points): 23 s on 16 vCPUs (AMD EPYC).", "Together these used 18 vCPU-minutes.", "Of these, the runs added for a study of the band edges with spin–orbit coupling (methods run: r²SCAN, r²SCAN+SOC) used 11 vCPU-minutes.", "A calculation may also rest on runs that weren't added for it."]}}